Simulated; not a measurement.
{"formula": "MgZrAgZn", "space_group": "F-43m", "property": "orbital make-up of the electronic states", "method": {"name": "r²SCAN, with Löwdin's projections of the states", "program": "our DFT code", "known_error": "In our tests on 61 crystals, our DFT code and VASP agreed within 0.05 eV on a centre and 1 point on a share nine times in ten, but another choice of orbitals often changes a share by 10 to 60% of itself, and typically moves a centre by 0.1 eV, or by 0.3 for an early metal's d and 0.7 for a metal's p."}, "notes": ["Our DFT code projects the states on free atoms' orbitals, made orthogonal by Löwdin's method, and our own script averages over energy, so counts and shares are approximate.", "A shell's centre is the mean energy of the middle 80% of its filled states, over all its element's atoms, and its marks are the means around their 10% and 90% points. Its count includes its share of the bonds, so a formally empty shell has one too.", "In our tests against measurement (in arXiv:1505.05245 and arXiv:2007.11150), r²SCAN put the d states of Zn and Cd 1.6 to 3.2 eV too high.", "Energies are from the Fermi level, and states are counted down to −12 eV, or −17 for Zr 4d and Zn 3d. A shell may have gaps between its marks, so its centre is a mean and needn't be a level. Weight in a distant band can pull a mark far out, and the centre too.", "Densities of states are of both spins, and are converged to about 5%, except beside narrow peaks and in dips. Those at the Fermi level are averaged over about 0.1 eV, so beside a steep edge they take in its tail.", "The rest of the states lies in shells that aren't named, such as most elements' outer s, or in no orbital, as between the atoms. Most metals' empty p shells aren't projected on, so their neighbours' counts and shares take in part of that weight."], "values": {"filled_shells": {"Zr 4d": {"electrons_per_atom": 3.7, "centre_eV": -2.08, "lower_mark_eV": -5.6, "upper_mark_eV": -0.5}, "Ag 4d": {"electrons_per_atom": 9.7, "centre_eV": -5.67, "lower_mark_eV": -6.1, "upper_mark_eV": -5.0}, "Zn 3d": {"electrons_per_atom": 9.9, "centre_eV": -7.56, "lower_mark_eV": -7.6, "upper_mark_eV": -7.5}}, "states_at_the_fermi_level_per_eV_per_atom": 0.41, "mean_states_per_eV_per_atom_in_ranges_from_the_fermi_level": {"−1.5 to 0 eV": 0.49, "−0.3 to 0 eV": 0.34, "0 to 0.3 eV": 0.49, "0 to 1.5 eV": 0.75}, "shares_at_the_fermi_level_percent": {"Zr 4d": 62, "Ag 4d": 4, "Zn 3d": 1, "the rest": 33}, "states_at_the_fermi_level_per_eV_per_atom_of_its_element": {"Zr 4d": 1.02, "Ag 4d": 0.073, "Zn 3d": 0.011}}, "structure": {"cell": {"a": 6.633}, "sites": [["Mg", "4a", 0, 0, 0], ["Zr", "4b", 0.5, 0.5, 0.5], ["Ag", "4c", 0.25, 0.25, 0.25], ["Zn", "4d", 0.75, 0.75, 0.75]], "relaxed_in": "r²SCAN", "starting_structure": "a calculated one from the Alexandria database"}, "ground_state": {"method": "r²SCAN", "program": "our DFT code", "energy_above_hull_meV_per_atom": 77, "magnetic_order": "none"}, "notes_on_the_results": {"notes": ["Within 1.5 eV of the Fermi level the density of states, per eV and atom and averaged over about 0.1 eV, is highest (1.65) at +1.25 eV. It stays above half of that from +0.88 to +1.38 eV. Within 1.5 eV of the Fermi level it is lowest (0.25) at −0.45 eV."]}, "run_times": {"this_property": ["Our DFT code, r²SCAN single point with density of states (4 atoms, 9×9×9 k-mesh, 17×17×17 k-mesh for the density of states): 12 s on 4 vCPUs (AMD EPYC)."]}}